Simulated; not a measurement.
{"formula": "MgV3O6", "space_group": "P1", "property": "spontaneous polarisation and its reversal", "method": {"name": "r²SCAN+U (U = 1 eV on V), with a search for a non-polar structure from which the Berry phase could be followed, at 0 K", "program": "The DFT code, with our own scripts for that search", "known_error": "The error of these figures isn't known, since our tests against measurement counted no such run."}, "notes": ["Those differ slightly, which adds to the error of any difference between the runs, and can by itself fail a check.", "Of five far references that were found, DFT was given only the two that a learned potential, PET-OMat, chose after relaxing each itself. No value here is the potential's.", "The search can miss a real ferroelectric, as in our tests it did NaNO₂, which reverses by turning its groups.", "The remaining notes are on the crystal's structure and ground state.", "In our tests on oxides, the gap in r²SCAN with a U missed measured ones by 0.5 eV on average, and was about as often too wide as too narrow.", "r²SCAN+U can choose the wrong magnetic order, or give one to a crystal that really has none."], "caution": "Some of these results are doubtful; see the notes after them.", "values": {"spontaneous_polarisation_μC_per_cm2": null, "switching_barrier_upper_bound_meV_per_atom": null, "polar_well_depth_upper_bound_meV_per_atom": null, "ideal_switching_field_upper_bound_MV_per_cm": null}, "structure": {"cell": {"a": 5.068, "b": 4.995, "c": 5.375, "alpha": 105.96, "beta": 104.71, "gamma": 111.2}, "sites": [["Mg", "1a", 0, 0, 0], ["V", "1a", 0.4508, 0.5509, 0.5042], ["V", "1a", 0.6522, 0.3981, 0.9883], ["V", "1a", 0.8286, 0.2012, 0.4721], ["O", "1a", 0.0233, 0.4011, 0.2527], ["O", "1a", 0.2758, 0.3349, 0.6969], ["O", "1a", 0.4467, 0.2172, 0.2246], ["O", "1a", 0.6277, 0.9773, 0.6977], ["O", "1a", 0.746, 0.8005, 0.222], ["O", "1a", 0.8384, 0.5692, 0.7342]], "relaxed_in": "r²SCAN+U (U = 1 eV on V)", "starting_structure": "a calculated one from the Materials Project"}, "ground_state": {"method": "r²SCAN+U", "program": "dft", "energy_above_hull_meV_per_atom": 95, "magnetic_order": "ferromagnetic"}, "notes_on_the_results": {"notes": ["This run failed a check, so its figures are only in these notes, as calculated, and aren't given as values. The non-polar structure that was found is so distant that, without a firm path to it, it says little of the polar well.", "No polarisation or barrier is given. The reference is a non-polar structure halfway to the reversed crystal, but it came out with no gap, or one under 0.15 eV, which in a magnet may be a failing of the calculation. Each atom is taken straight to a nearby place of its kind in the reversed copy, so routes on which a group turns far, and most on which layers slide, aren't tried.", "Relaxed with its symmetry held, the reference has space group C2/m, and came out 153 meV per atom above the crystal.", "With its own axes and origin, it has a = 8.713 Å, b = 4.187 Å, c = 5.615 Å and beta = 103.78°, with Mg at 2a (0, 0, 0), V at 2c (0, 0, 0.5), V at 4i (0.3371, 0, 0.1897), O at 2b (0, 0.5, 0), O at 2d (0, 0.5, 0.5), O at 4i (0.1507, 0, 0.3315) and O at 4i (0.1691, 0, 0.8334).", "Another reference, in space group P-1, lies 325 meV per atom above the crystal. It gives no polarisation, since its moments aren't the crystal's.", "The calculations for the lowest reference didn't settle, so no depth is given for the polar well.", "The search found only far references, which take a large shear, or a shift of over 1.2 Å for some atom or 0.56 Å as a root mean square. A real crystal may well not switch by so long a route.", "With a U this crystal's electrons have several states, which weren't searched again in the reference. That could therefore lie lower, so its energy, the well's depth and the field aren't given as values. Where a reference slides back into the crystal, it is relaxed again from a symmetric filling of the orbitals, which can leave it tens of meV per atom too high.", "The remaining notes are on the crystal's structure and ground state.", "Another structure of this formula, one from the Materials Project in space group P1 too but with its atoms arranged differently, lies 17 meV per atom below the crystal."]}, "run_times": {"this_property": ["The learned potential PET-OMat, screening of polarisation-switching paths (10 atoms, 5 paths): 22 s on 4 vCPUs (Intel Xeon).", "r²SCAN+U relaxation, with its SCF unconverged, 2 runs (10 atoms, 180 k-points, spin-polarised): 67 s and 2.5 min (1 step) on 16 vCPUs (AMD EPYC).", "r²SCAN+U relaxation, 2 runs (10 atoms, 180 k-points, spin-polarised): 22 min (26 steps) and 25 min (24 steps) on 16 vCPUs (AMD EPYC).", "r²SCAN+U relaxation, 3 runs (10 atoms, spin-polarised): from 21 s (180 k-points, 2 steps) to 51 s (384 k-points, 6 steps) on 16 vCPUs (AMD EPYC), summing to 1.9 min.", "r²SCAN+U single point (10 atoms, 336 k-points, spin-polarised): 17 s on 16 vCPUs (AMD EPYC).", "r²SCAN+U single point with band energies, 3 runs (10 atoms, 336 k-points, spin-polarised): from 16 s (bands at 15 k-points) to 33 s (bands at 577 k-points) on 16 vCPUs (AMD EPYC), summing to 72 s.", "Together these used 14 vCPU-hours."]}}